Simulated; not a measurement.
{"formula": "TiNi5Si", "space_group": "P4/mmm", "property": "plasma frequency and Fermi velocity", "method": {"name": "r²SCAN", "program": "The DFT code and BoltzTraP2 26.3.1", "known_error": "In our tests on 28 metals, its plasma frequencies missed the measured ones by 13% in the median and were mostly too high, most of all in the magnets Fe and FeSn, at 1.7 and 2.6 times the measured."}, "notes": ["BoltzTraP2 interpolated the bands from 224 irreducible k-points. The sums over the Fermi surface are at 300 K, without spin–orbit coupling. The plasma frequency is Drude's, unscreened. All electrons are taken to have one mean free path λ, which isn't calculated. Correlations that make electrons heavier are left out."], "structure": {"cell": {"a": 3.625, "c": 6.237}, "sites": [["Ti", "1a", 0, 0, 0], ["Ni", "1c", 0.5, 0.5, 0], ["Ni", "4i", 0, 0.5, 0.2818], ["Si", "1d", 0.5, 0.5, 0.5]], "relaxed_in": "r²SCAN", "starting_structure": "a calculated one from the Alexandria database"}, "values": {"plasma_frequency_eV": 2.72, "rms_fermi_velocity_1e5_m_per_s": 4.28, "resistivity_times_mean_free_path_1e-16_ohm_m2": 33.1, "lowest_plasma_frequency_eV": 2.62, "highest_plasma_frequency_eV": 2.77, "resistivity_times_mean_free_path_along_best_axis_1e-16_ohm_m2": 31.7, "resistivity_times_mean_free_path_along_worst_axis_1e-16_ohm_m2": 33.8}, "ground_state": {"method": "r²SCAN", "program": "dft", "energy_above_hull_meV_per_atom": 69, "magnetic_order": "none"}, "notes_on_the_results": {"notes": ["The plasma frequency is 2.77 eV in the ab plane and 2.62 along c, with a root mean square of 2.72. On their own k-mesh, these sums have 0.18 states per eV and atom at the Fermi level.", "The resistivity times λ is 33.8 × 10⁻¹⁶ Ω m² in the ab plane and 31.7 along c, with a harmonic mean of 33.1."]}, "run_times": {"this_property": ["r²SCAN single point with band energies, 3 runs (7 atoms, 512 k-points): from 14 s (bands at 90 k-points) to 21 s (bands at 320 k-points) on 4 vCPUs (AMD EPYC), summing to 56 s.", "BoltzTraP2, band interpolation and Boltzmann transport, 2 runs (7 atoms, 5 bands): 8 s (90 irreducible k-points) and 8 s (224 irreducible k-points) on 4 vCPUs (Intel Xeon).", "Together these used 4.8 vCPU-minutes."]}}